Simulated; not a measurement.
{"material": "amorphous Si₂Ta₂O₉ on Ge", "family": "amorphous insulators on silicon, germanium and other cubic channels", "design": {"channel": "Ge", "host": "Si", "guest": "Ta", "share": 0.5, "nitrogen": 0}, "what": "one periodic stack of amorphous Si₂Ta₂O₉ and Ge(001), with two interfaces", "formula": "Ta20Ge88O106Si20", "method": "A stack is periodic, with two abrupt interfaces on Ge(001), and has no native oxide, interlayer, hydrogen or fixed charge. The insulator has just enough extra anions to take the electrons of the faces' cut bonds. The insulator was melted and quenched between the faces by the learned potential PET-MAD, with every mass set to 25 u, under restraints that keep the channel whole, its back bonds free of anions, the anions apart and the film unpolarised. Then r²SCAN relaxed it for up to about eight steps at one k-point, with the channel's inner planes held, and lined up the two sides by the potentials at their atoms. The insulator's edges are medians over 6 cells of the glass alone, which PET-MAD quenched and r²SCAN relaxed. They are from PBE0 with 1/ε∞ of exact exchange, in one snapshot of PET-MAD's zero-point and 300 K vibrations. The channel's edges are HSE06's at r²SCAN's lattice, with the valence edge raised as spin–orbit coupling raises r²SCAN's. The code is our DFT code, but for the channel's lattice and spin–orbit shift and the glass's ε∞, which are VASP's.", "check_against_measurements": {"summary": "This method failed its check, against internal photoemission from one group on 12 channels and photoemission from seven groups on silicon. Between channels, a change in the insulator's conduction edge over the channel's valence edge was 0.68 eV off (root mean square), where 0.5 was allowed and predicting no change gives 0.70. A change of insulator was 0.69 eV off for electrons, against 0.64, and 0.87 for holes, against 0.92. Without silica, both were about twice as far off as predicting no change. Against internal photoemission, the conduction edges of insulators other than silica lay 0.5 eV too low on silicon, on average, and 0.5 eV too high on germanium. Barriers for holes were 0.7 eV too high on average, and Al₂O₃'s and HfO₂'s on silicon 0.9 to 2.3 eV too high. Nine of the alloy channels weren't compared, SiGe among them. The channel's gap, which the barrier for electrons subtracts, is unchecked, as are the density, the permittivity and the bonds.", "properties": {}}, "caveats": ["The potential feels no long-range field, and it sets where the ions near the interface end up, and so the interface's dipole. Melting eight pairs again in r²SCAN moved their mean barriers by up to 0.7 eV, and the standard errors leave that out.", "A stack has a gap if r²SCAN gives it over 0.3 eV at its one k-point. The others are averaged in, and the mean is unsound if they are the majority.", "By our own rule, a cell is partly crystallised if its cations' strongest Bragg peak is over half a perfect crystal's. Glassy ones have 0.15 to 0.4 of it, and some lie between.", "The hybrid's gaps of these glasses can miss those of real films by about 2 eV either way. Silica's is 9.9 eV against a measured 8.9 (Afanas'ev and Stesmans, 2000)."], "this_stack": {"electron_barrier_ev": 1.824, "hole_barrier_ev": 4.314, "r2scan_gap_at_one_k_point_ev": 0.546}, "mean_of_all_stacks": {"electron_barrier_ev": 1.93, "hole_barrier_ev": 4.209, "percent_with_a_gap": 100.0}, "partly_crystallised": false, "strongest_bragg_peak_of_the_cations": 0.226, "mean_atom_of_the_channel_faces": {"bonds_to_insulator_anions": 2.125, "bonds_to_insulator_cations": 0.0, "bonds_along_the_face": 0.0, "share_with_under_four_bonds": 0.0}, "largest_force_left_ev_angstrom": 0.07, "quench_ps": 13.8, "structure_from_learned_potential": {"lattice_angstrom": [[11.361, 0.0, 0.0], [0.0, 11.361, 0.0], [0.0, 0.0, 34.421]], "sites_fractional": [["Ge", 0.0169, 0.0247, 0.4146], ["Ge", 0.2293, 0.2224, 0.4056], ["Ge", 0.9847, 0.48, 0.4087], ["Ge", 0.2573, 0.7805, 0.4107], ["Ge", 0.4706, 0.9778, 0.4191], ["Ge", 0.7738, 0.2812, 0.4143], ["Ge", 0.5182, 0.5321, 0.437], ["Ge", 0.7307, 0.7538, 0.4048], ["Ge", 0.123, 0.3714, 0.3687], ["Ge", 0.3755, 0.1138, 0.368], ["Ge", 0.1157, 0.8815, 0.37], ["Ge", 0.3786, 0.6221, 0.3793], ["Ge", 0.6163, 0.3931, 0.3787], ["Ge", 0.8712, 0.1285, 0.3735], ["Ge", 0.6069, 0.8843, 0.3681], ["Ge", 0.8718, 0.6257, 0.3708], ["Ge", 0.9963, 0.247, 0.3295], ["Ge", 0.2462, 0.9974, 0.3282], ["Ge", 0.9973, 0.7495, 0.3304], ["Ge", 0.2536, 0.503, 0.3328], ["Ge", 0.5021, 0.2545, 0.3332], ["Ge", 0.7479, 0.0027, 0.3312], ["Ge", 0.4923, 0.7443, 0.3309], ["Ge", 0.746, 0.4982, 0.3314], ["Ge", 0.125, 0.125, 0.2888], ["Ge", 0.375, 0.375, 0.2888], ["Ge", 0.125, 0.625, 0.2888], ["Ge", 0.375, 0.875, 0.2888], ["Ge", 0.625, 0.125, 0.2888], ["Ge", 0.875, 0.375, 0.2888], ["Ge", 0.625, 0.625, 0.2888], ["Ge", 0.875, 0.875, 0.2888], ["Ge", 0.0, 0.0, 0.2475], ["Ge", 0.25, 0.25, 0.2475], ["Ge", 0.0, 0.5, 0.2475], ["Ge", 0.25, 0.75, 0.2475], ["Ge", 0.5, 0.0, 0.2475], ["Ge", 0.75, 0.25, 0.2475], ["Ge", 0.5, 0.5, 0.2475], ["Ge", 0.75, 0.75, 0.2475], ["Ge", 0.125, 0.375, 0.2063], ["Ge", 0.375, 0.125, 0.2063], ["Ge", 0.125, 0.875, 0.2063], ["Ge", 0.375, 0.625, 0.2063], ["Ge", 0.625, 0.375, 0.2063], ["Ge", 0.875, 0.125, 0.2063], ["Ge", 0.625, 0.875, 0.2063], ["Ge", 0.875, 0.625, 0.2063], ["Ge", 0.0, 0.25, 0.165], ["Ge", 0.25, 0.0, 0.165], ["Ge", 0.0, 0.75, 0.165], ["Ge", 0.25, 0.5, 0.165], ["Ge", 0.5, 0.25, 0.165], ["Ge", 0.75, 0.0, 0.165], ["Ge", 0.5, 0.75, 0.165], ["Ge", 0.75, 0.5, 0.165], ["Ge", 0.125, 0.125, 0.1238], ["Ge", 0.375, 0.375, 0.1238], ["Ge", 0.125, 0.625, 0.1238], ["Ge", 0.375, 0.875, 0.1238], ["Ge", 0.625, 0.125, 0.1238], ["Ge", 0.875, 0.375, 0.1238], ["Ge", 0.625, 0.625, 0.1238], ["Ge", 0.875, 0.875, 0.1238], ["Ge", 0.0046, 0.9978, 0.0806], ["Ge", 0.2516, 0.2445, 0.0818], ["Ge", 0.0064, 0.5006, 0.0823], ["Ge", 0.2554, 0.7416, 0.0826], ["Ge", 0.5011, 0.9991, 0.0827], ["Ge", 0.7612, 0.2414, 0.0822], ["Ge", 0.5045, 0.4944, 0.0839], ["Ge", 0.7504, 0.7566, 0.0806], ["Ge", 0.1357, 0.3773, 0.0416], ["Ge", 0.3777, 0.1159, 0.0407], ["Ge", 0.1464, 0.8784, 0.0425], ["Ge", 0.3729, 0.6058, 0.0422], ["Ge", 0.6345, 0.369, 0.0451], ["Ge", 0.8813, 0.1206, 0.0367], ["Ge", 0.6252, 0.8885, 0.0383], ["Ge", 0.8854, 0.6317, 0.0425], ["Ge", 0.9996, 0.2688, 0.0004], ["Ge", 0.2769, 0.9798, 0.9936], ["Ge", 0.0225, 0.7549, 0.004], ["Ge", 0.2985, 0.4466, 0.997], ["Ge", 0.5107, 0.244, 0.0061], ["Ge", 0.7174, 0.0407, 0.993], ["Ge", 0.5154, 0.7252, 0.0083], ["Ge", 0.7372, 0.5187, 0.0074], ["O", 0.609, 0.1483, 0.9783], ["O", 0.7892, 0.6556, 0.7493], ["O", 0.8515, 0.2748, 0.6199], ["O", 0.0325, 0.686, 0.598], ["O", 0.2873, 0.1508, 0.7012], ["O", 0.7256, 0.7744, 0.5054], ["Si", 0.3329, 0.8077, 0.7221], ["Si", 0.5293, 0.1029, 0.6152], ["Ta", 0.5057, 0.2225, 0.7618], ["O", 0.7454, 0.5191, 0.9554], ["O", 0.289, 0.349, 0.6628], ["O", 0.3435, 0.9307, 0.6993], ["O", 0.3941, 0.713, 0.6931], ["Ta", 0.0975, 0.5959, 0.6385], ["O", 0.6906, 0.4678, 0.8451], ["O", 0.3648, 0.9027, 0.9585], ["O", 0.7458, 0.2512, 0.5552], ["Si", 0.5574, 0.9086, 0.8613], ["O", 0.0586, 0.9292, 0.7923], ["Si", 0.7988, 0.5603, 0.8491], ["O", 0.4116, 0.3455, 0.9819], ["O", 0.563, 0.6547, 0.7767], ["Si", 0.7989, 0.8222, 0.8472], ["O", 0.5289, 0.9797, 0.5909], ["O", 0.5411, 0.8649, 0.906], ["Ta", 0.3803, 0.1598, 0.8564], ["O", 0.1708, 0.3382, 0.7296], ["O", 0.9845, 0.0741, 0.8454], ["O", 0.492, 0.0831, 0.7304], ["O", 0.8854, 0.5614, 0.8119], ["O", 0.5464, 0.8941, 0.459], ["O", 0.5148, 0.2598, 0.8743], ["O", 0.5965, 0.2952, 0.8019], ["O", 0.0977, 0.9748, 0.8997], ["O", 0.7782, 0.9773, 0.9496], ["O", 0.6187, 0.5955, 0.7012], ["Si", 0.4562, 0.7281, 0.7978], ["O", 0.0787, 0.2694, 0.6479], ["Si", 0.2875, 0.2922, 0.7063], ["O", 0.1772, 0.0586, 0.9664], ["O", 0.6388, 0.6683, 0.4376], ["O", 0.6614, 0.1518, 0.6197], ["Ta", 0.3987, 0.8887, 0.573], ["O", 0.0636, 0.5322, 0.4498], ["Si", 0.6559, 0.6009, 0.7459], ["O", 0.2901, 0.151, 0.9032], ["O", 0.7924, 0.8629, 0.4357], ["O", 0.5136, 0.385, 0.4665], ["O", 0.767, 0.4027, 0.683], ["O", 0.4602, 0.2013, 0.59], ["O", 0.9303, 0.4636, 0.7454], ["Si", 0.0605, 0.7507, 0.7241], ["O", 0.3366, 0.9024, 0.4298], ["O", 0.7582, 0.172, 0.8396], ["O", 0.2333, 0.8259, 0.5615], ["O", 0.0406, 0.1741, 0.7784], ["O", 0.9258, 0.2655, 0.7131], ["Ta", 0.1285, 0.1559, 0.9222], ["O", 0.8615, 0.8187, 0.8047], ["O", 0.4055, 0.324, 0.732], ["Si", 0.076, 0.6585, 0.47], ["Si", 0.9048, 0.5902, 0.7669], ["O", 0.5095, 0.8169, 0.8296], ["O", 0.2097, 0.5003, 0.8615], ["Si", 0.1735, 0.3663, 0.8511], ["O", 0.8952, 0.8619, 0.8802], ["O", 0.3973, 0.8059, 0.7634], ["Si", 0.4335, 0.8086, 0.9306], ["O", 0.1598, 0.7896, 0.8448], ["O", 0.1218, 0.1323, 0.4284], ["Ta", 0.9318, 0.334, 0.6627], ["Ta", 0.0883, 0.7605, 0.5528], ["O", 0.195, 0.7869, 0.7301], ["Ta", 0.039, 0.3285, 0.7634], ["Si", 0.3377, 0.1807, 0.5667], ["Ta", 0.8898, 0.1387, 0.8076], ["O", 0.0096, 0.4901, 0.9453], ["O", 0.7801, 0.0087, 0.5109], ["O", 0.2562, 0.6385, 0.6406], ["Si", 0.1948, 0.3278, 0.6272], ["O", 0.4136, 0.1557, 0.799], ["O", 0.7629, 0.32, 0.9007], ["Ta", 0.6454, 0.5233, 0.6502], ["O", 0.4763, 0.1181, 0.444], ["Si", 0.9323, 0.9004, 0.7735], ["Ta", 0.772, 0.3439, 0.7365], ["Ta", 0.1193, 0.9548, 0.8438], ["Ta", 0.5714, 0.761, 0.4879], ["O", 0.3433, 0.2409, 0.5241], ["Ta", 0.6601, 0.3033, 0.8542], ["O", 0.2913, 0.296, 0.84], ["O", 0.9826, 0.4878, 0.6599], ["O", 0.1237, 0.6512, 0.9856], ["O", 0.6797, 0.4631, 0.7576], ["O", 0.4909, 0.0318, 0.8596], ["O", 0.6971, 0.92, 0.8515], ["O", 0.5568, 0.1572, 0.5121], ["O", 0.4015, 0.7956, 0.6183], ["O", 0.748, 0.6924, 0.8556], ["O", 0.8492, 0.0192, 0.7727], ["O", 0.9734, 0.9792, 0.4616], ["O", 0.4892, 0.7087, 0.9583], ["O", 0.6662, 0.224, 0.7345], ["O", 0.3003, 0.2838, 0.4469], ["O", 0.6401, 0.6367, 0.0157], ["Si", 0.7192, 0.2711, 0.6018], ["O", 0.2522, 0.0376, 0.838], ["O", 0.8619, 0.2969, 0.7849], ["O", 0.026, 0.6602, 0.759], ["O", 0.8792, 0.5233, 0.8853], ["O", 0.9545, 0.7311, 0.4695], ["O", 0.1034, 0.2855, 0.883], ["O", 0.9591, 0.1137, 0.9297], ["O", 0.3524, 0.7415, 0.8987], ["O", 0.2464, 0.494, 0.9514], ["O", 0.3579, 0.6529, 0.8216], ["O", 0.1363, 0.6572, 0.9091], ["O", 0.8816, 0.3835, 0.4306], ["Ta", 0.9287, 0.951, 0.9258], ["O", 0.0943, 0.3847, 0.8106], ["O", 0.4755, 0.811, 0.5329], ["Si", 0.1255, 0.5715, 0.9459], ["O", 0.2362, 0.2427, 0.5927], ["O", 0.154, 0.4557, 0.6116], ["Ta", 0.4334, 0.2453, 0.477], ["O", 0.1868, 0.7327, 0.4542], ["O", 0.6486, 0.3869, 0.6142], ["O", 0.98, 0.846, 0.9635], ["O", 0.9608, 0.8536, 0.7301], ["O", 0.9752, 0.8592, 0.5346], ["O", 0.0532, 0.6941, 0.6811], ["Ta", 0.7153, 0.1583, 0.5107], ["Si", 0.3921, 0.6808, 0.6473], ["O", 0.4906, 0.586, 0.6358], ["O", 0.4613, 0.0795, 0.6552], ["O", 0.7483, 0.2228, 0.4627], ["O", 0.1065, 0.6408, 0.5168], ["Si", 0.3975, 0.0596, 0.6966], ["O", 0.1035, 0.268, 0.9615], ["O", 0.7467, 0.6158, 0.6291], ["Ta", 0.866, 0.8712, 0.485], ["Ta", 0.2458, 0.6649, 0.8655], ["Ta", 0.8566, 0.4261, 0.9304], ["O", 0.8739, 0.3311, 0.9777], ["O", 0.483, 0.6169, 0.4807], ["O", 0.3203, 0.0379, 0.5633]]}, "structure_after_r2scan": {"lattice_angstrom": [[11.361, 0.0, 0.0], [0.0, 11.361, 0.0], [0.0, 0.0, 34.421]], "sites_fractional": [["Ge", 0.0162, 0.0222, 0.4122], ["Ge", 0.2264, 0.2209, 0.4044], ["Ge", 0.9844, 0.4783, 0.4072], ["Ge", 0.2568, 0.7789, 0.409], ["Ge", 0.467, 0.9783, 0.4149], ["Ge", 0.775, 0.2801, 0.4125], ["Ge", 0.5177, 0.5288, 0.4327], ["Ge", 0.7315, 0.7471, 0.4029], ["Ge", 0.1236, 0.3714, 0.3681], ["Ge", 0.3739, 0.1149, 0.3674], ["Ge", 0.1163, 0.8796, 0.3691], ["Ge", 0.3774, 0.6218, 0.3791], ["Ge", 0.6188, 0.3915, 0.3787], ["Ge", 0.8701, 0.1262, 0.3729], ["Ge", 0.6077, 0.8802, 0.368], ["Ge", 0.8744, 0.6244, 0.37], ["Ge", 0.996, 0.2461, 0.329], ["Ge", 0.2456, 0.9975, 0.3275], ["Ge", 0.9976, 0.7495, 0.3292], ["Ge", 0.2536, 0.5028, 0.3317], ["Ge", 0.5014, 0.2548, 0.3324], ["Ge", 0.747, 0.0003, 0.3304], ["Ge", 0.4918, 0.743, 0.3302], ["Ge", 0.7464, 0.4975, 0.3307], ["Ge", 0.125, 0.125, 0.2888], ["Ge", 0.375, 0.375, 0.2888], ["Ge", 0.125, 0.625, 0.2888], ["Ge", 0.375, 0.875, 0.2888], ["Ge", 0.625, 0.125, 0.2888], ["Ge", 0.875, 0.375, 0.2888], ["Ge", 0.625, 0.625, 0.2888], ["Ge", 0.875, 0.875, 0.2888], ["Ge", 0.0, 0.0, 0.2475], ["Ge", 0.25, 0.25, 0.2475], ["Ge", 0.0, 0.5, 0.2475], ["Ge", 0.25, 0.75, 0.2475], ["Ge", 0.5, 0.0, 0.2475], ["Ge", 0.75, 0.25, 0.2475], ["Ge", 0.5, 0.5, 0.2475], ["Ge", 0.75, 0.75, 0.2475], ["Ge", 0.125, 0.375, 0.2063], ["Ge", 0.375, 0.125, 0.2063], ["Ge", 0.125, 0.875, 0.2063], ["Ge", 0.375, 0.625, 0.2063], ["Ge", 0.625, 0.375, 0.2063], ["Ge", 0.875, 0.125, 0.2063], ["Ge", 0.625, 0.875, 0.2063], ["Ge", 0.875, 0.625, 0.2063], ["Ge", 0.0, 0.25, 0.165], ["Ge", 0.25, 0.0, 0.165], ["Ge", 0.0, 0.75, 0.165], ["Ge", 0.25, 0.5, 0.165], ["Ge", 0.5, 0.25, 0.165], ["Ge", 0.75, 0.0, 0.165], ["Ge", 0.5, 0.75, 0.165], ["Ge", 0.75, 0.5, 0.165], ["Ge", 0.125, 0.125, 0.1238], ["Ge", 0.375, 0.375, 0.1238], ["Ge", 0.125, 0.625, 0.1238], ["Ge", 0.375, 0.875, 0.1238], ["Ge", 0.625, 0.125, 0.1238], ["Ge", 0.875, 0.375, 0.1238], ["Ge", 0.625, 0.625, 0.1238], ["Ge", 0.875, 0.875, 0.1238], ["Ge", 0.0033, 0.9983, 0.0813], ["Ge", 0.25, 0.244, 0.082], ["Ge", 0.0072, 0.5009, 0.0825], ["Ge", 0.254, 0.7415, 0.0828], ["Ge", 0.5005, 0.9996, 0.083], ["Ge", 0.7604, 0.2414, 0.0825], ["Ge", 0.5024, 0.4967, 0.0834], ["Ge", 0.7501, 0.7555, 0.081], ["Ge", 0.1343, 0.3767, 0.0413], ["Ge", 0.3748, 0.1144, 0.0406], ["Ge", 0.1424, 0.8775, 0.0429], ["Ge", 0.3703, 0.6084, 0.0406], ["Ge", 0.6321, 0.3676, 0.0452], ["Ge", 0.8791, 0.1185, 0.0366], ["Ge", 0.6242, 0.888, 0.0388], ["Ge", 0.8845, 0.6302, 0.0424], ["Ge", 0.997, 0.2666, 0.0014], ["Ge", 0.2739, 0.9752, 0.9947], ["Ge", 0.0199, 0.753, 0.0049], ["Ge", 0.2953, 0.4466, 0.9968], ["Ge", 0.5065, 0.244, 0.0066], ["Ge", 0.7128, 0.0406, 0.9941], ["Ge", 0.5167, 0.7264, 0.0081], ["Ge", 0.7344, 0.5185, 0.0088], ["O", 0.6048, 0.1473, 0.979], ["O", 0.7806, 0.6466, 0.7498], ["O", 0.8457, 0.2716, 0.6188], ["O", 0.0256, 0.6786, 0.5957], ["O", 0.2854, 0.1457, 0.6998], ["O", 0.7227, 0.7724, 0.5021], ["Si", 0.3234, 0.8003, 0.7208], ["Si", 0.5262, 0.0951, 0.6155], ["Ta", 0.4974, 0.219, 0.761], ["O", 0.7384, 0.5147, 0.9566], ["O", 0.2814, 0.3444, 0.6617], ["O", 0.3394, 0.9251, 0.6996], ["O", 0.3851, 0.7073, 0.6915], ["Ta", 0.0888, 0.5916, 0.6367], ["O", 0.6874, 0.4592, 0.8428], ["O", 0.356, 0.8865, 0.961], ["O", 0.7405, 0.249, 0.554], ["Si", 0.5453, 0.9081, 0.8584], ["O", 0.0497, 0.9182, 0.793], ["Si", 0.7936, 0.5534, 0.8491], ["O", 0.4076, 0.3448, 0.9817], ["O", 0.554, 0.6465, 0.7763], ["Si", 0.7894, 0.8149, 0.8475], ["O", 0.5228, 0.9723, 0.5915], ["O", 0.5192, 0.8741, 0.9033], ["Ta", 0.3721, 0.1606, 0.8552], ["O", 0.1664, 0.3298, 0.7292], ["O", 0.9807, 0.0701, 0.8448], ["O", 0.4844, 0.0746, 0.7328], ["O", 0.882, 0.5572, 0.8124], ["O", 0.5422, 0.8852, 0.4557], ["O", 0.5059, 0.259, 0.8737], ["O", 0.5945, 0.2798, 0.8014], ["O", 0.0905, 0.9696, 0.8992], ["O", 0.7719, 0.9754, 0.9503], ["O", 0.6112, 0.5877, 0.701], ["Si", 0.4462, 0.7185, 0.7975], ["O", 0.0723, 0.2626, 0.6465], ["Si", 0.2832, 0.2872, 0.705], ["O", 0.1767, 0.0522, 0.9655], ["O", 0.6406, 0.6595, 0.4355], ["O", 0.6586, 0.1451, 0.6184], ["Ta", 0.3943, 0.8826, 0.5711], ["O", 0.0645, 0.5292, 0.4481], ["Si", 0.6473, 0.5922, 0.7457], ["O", 0.2839, 0.1442, 0.9017], ["O", 0.7923, 0.8595, 0.4329], ["O", 0.5093, 0.3829, 0.4621], ["O", 0.7611, 0.398, 0.6823], ["O", 0.4548, 0.1949, 0.5915], ["O", 0.9228, 0.4564, 0.7458], ["Si", 0.0498, 0.7448, 0.7227], ["O", 0.3335, 0.903, 0.4271], ["O", 0.7563, 0.1677, 0.8412], ["O", 0.2286, 0.8235, 0.561], ["O", 0.0318, 0.1651, 0.7769], ["O", 0.9199, 0.2609, 0.7123], ["Ta", 0.1231, 0.1502, 0.923], ["O", 0.8517, 0.8099, 0.8049], ["O", 0.4029, 0.3223, 0.7293], ["Si", 0.0745, 0.6567, 0.4678], ["Si", 0.8979, 0.5831, 0.767], ["O", 0.4981, 0.8133, 0.8276], ["O", 0.1921, 0.4971, 0.8615], ["Si", 0.1607, 0.362, 0.8515], ["O", 0.8854, 0.8574, 0.88], ["O", 0.383, 0.7911, 0.7628], ["Si", 0.4295, 0.8027, 0.931], ["O", 0.1622, 0.7867, 0.8457], ["O", 0.1187, 0.1305, 0.4265], ["Ta", 0.9261, 0.3281, 0.6617], ["Ta", 0.0843, 0.757, 0.5512], ["O", 0.1841, 0.7837, 0.7273], ["Ta", 0.0322, 0.32, 0.7624], ["Si", 0.3363, 0.1767, 0.5659], ["Ta", 0.8827, 0.1311, 0.8074], ["O", 0.0005, 0.4912, 0.947], ["O", 0.7799, 0.0073, 0.5079], ["O", 0.2473, 0.6336, 0.6393], ["Si", 0.1879, 0.3225, 0.6259], ["O", 0.393, 0.167, 0.797], ["O", 0.7511, 0.3184, 0.9016], ["Ta", 0.6377, 0.516, 0.6497], ["O", 0.4762, 0.1156, 0.4432], ["Si", 0.9233, 0.8918, 0.7741], ["Ta", 0.764, 0.336, 0.7355], ["Ta", 0.1147, 0.9503, 0.844], ["Ta", 0.5674, 0.7559, 0.4851], ["O", 0.3465, 0.239, 0.5239], ["Ta", 0.6547, 0.2973, 0.8546], ["O", 0.2819, 0.2973, 0.8413], ["O", 0.9769, 0.4813, 0.659], ["O", 0.1213, 0.6502, 0.9862], ["O", 0.6696, 0.4537, 0.7568], ["O", 0.4866, 0.0342, 0.8527], ["O", 0.6865, 0.9117, 0.8506], ["O", 0.5566, 0.1532, 0.5102], ["O", 0.3975, 0.7864, 0.6162], ["O", 0.7398, 0.6844, 0.8559], ["O", 0.8398, 0.0106, 0.7734], ["O", 0.9714, 0.9751, 0.4591], ["O", 0.5066, 0.7139, 0.9572], ["O", 0.6575, 0.2184, 0.7316], ["O", 0.2951, 0.2767, 0.4471], ["O", 0.6367, 0.634, 0.0176], ["Si", 0.7139, 0.2654, 0.6003], ["O", 0.2447, 0.0358, 0.8366], ["O", 0.8544, 0.2873, 0.7835], ["O", 0.0182, 0.6536, 0.7577], ["O", 0.8722, 0.5157, 0.8855], ["O", 0.9514, 0.7268, 0.4666], ["O", 0.0928, 0.2803, 0.8835], ["O", 0.9557, 0.1065, 0.9311], ["O", 0.3508, 0.7235, 0.9013], ["O", 0.2387, 0.4904, 0.9512], ["O", 0.3527, 0.6418, 0.8226], ["O", 0.1283, 0.6555, 0.9098], ["O", 0.8816, 0.3825, 0.429], ["Ta", 0.92, 0.9451, 0.9263], ["O", 0.0833, 0.3747, 0.8104], ["O", 0.4726, 0.8086, 0.5308], ["Si", 0.1185, 0.5696, 0.9468], ["O", 0.2325, 0.2385, 0.5914], ["O", 0.1461, 0.4504, 0.6104], ["Ta", 0.4321, 0.2429, 0.4751], ["O", 0.184, 0.7325, 0.4521], ["O", 0.6417, 0.3801, 0.6137], ["O", 0.9734, 0.8408, 0.9637], ["O", 0.9502, 0.8469, 0.7302], ["O", 0.9722, 0.8542, 0.5318], ["O", 0.0412, 0.6891, 0.6796], ["Ta", 0.7146, 0.1565, 0.5086], ["Si", 0.3842, 0.6743, 0.6457], ["O", 0.4813, 0.5761, 0.6356], ["O", 0.4655, 0.073, 0.657], ["O", 0.747, 0.2239, 0.461], ["O", 0.1053, 0.6402, 0.5147], ["Si", 0.3951, 0.0533, 0.6971], ["O", 0.1003, 0.2626, 0.9621], ["O", 0.7372, 0.6097, 0.6286], ["Ta", 0.8634, 0.8678, 0.4826], ["Ta", 0.2403, 0.6579, 0.8669], ["Ta", 0.849, 0.422, 0.9318], ["O", 0.871, 0.3239, 0.9773], ["O", 0.4762, 0.615, 0.4757], ["O", 0.3184, 0.0342, 0.5621]]}, "definitions": "The barrier for holes is the channel's valence edge less the insulator's, and that for electrons is the insulator's conduction edge less the channel's. By our own rule, the glass's valence edge passes over one filled level for every 20 anions, which in oxides usually puts it 0.2 to 0.7 eV under the highest, and with nitrogen can put it further. Its conduction edge passes over up to as many empty levels that are spread over fewer than ten atoms.", "run_times": ["r²SCAN and HSE06 on the channel's crystal in our DFT code (8 atoms): 44 s on 16 vCPUs (Intel Xeon).", "melt, quench and vibrations of the glass with PET-MAD, 6 runs (104 atoms): 1,718 to 2,191 s each on 4 vCPUs (AMD EPYC).", "r²SCAN relaxation of the glass in our DFT code, 6 runs (104 atoms): 182 to 539 s each on 16 vCPUs (AMD EPYC, Intel Xeon).", "levels of the glass in our DFT code, once with HSE06 and twice with dielectric-dependent PBE0, 6 runs (104 atoms): 229 to 577 s each on 16 vCPUs (AMD EPYC, Intel Xeon).", "melt and quench of the insulator on the channel with PET-MAD, 10 runs (234 atoms): 741 to 1,506 s each on 16 vCPUs (AMD EPYC, Intel Xeon).", "r²SCAN relaxation of the stack in our DFT code, 10 runs (234 atoms): 200 to 891 s each on 16 vCPUs (AMD EPYC, Intel Xeon)."]}